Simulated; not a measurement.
{"series": "Capture at the levels of Mg_i in silicon", "what_changes": "the charge", "about": "These values are gathered from the members' own records, and the series may have further members that aren't given here. A pair of members is compared in the methods that have both. The methods disagree on it if two put it in opposite orders, each by more than any stated margin, and it's otherwise too close to tell if one is within that margin. Signs are counted likewise. A percentage is null where the mean size is within the margin. Agreement between methods doesn't show that they're right.", "quantities": [{"quantity": "the level above the valence band, in eV", "methods_and_checks": ["DFT, in supercells of 120 to 224 sites, with the screened hybrid HSE06, r²SCAN with 1/ε∞ of exact exchange (DD-r²SCAN), the middle-range hybrid HISS and plain r²SCAN. Each has its own band edges and its own curves, along the line between the two charges' minima. A small v is a vacancy. HSE06's levels passed their lab check, missing 55 measured ones, mostly in Si, Ge and GaN, by 0.13 eV on average (10% of the gap), while HISS's and r²SCAN's failed it. HSE06's differences within a host missed by 0.14 eV, nearly their own mean size, its only three in oxides were about 0.4 eV too shallow, and no gate oxide or silicon nitride was checked."], "members": [{"member": "(+2/+1)", "note": "Its own record has further notes.", "HSE06": 0.89, "DD-r²SCAN": 0.85, "HISS": 1.16, "r²SCAN": 0.56}, {"member": "(+1/0)", "note": "Its own record has further notes.", "HSE06": 1.1, "HISS": 1.38}], "agreement": {"margin": 0.03, "all methods": {"on_each_member's_sign": {"agree": 2, "disagree": 0}, "on_each_pair's_order": {"agree": 1, "disagree": 0}}, "HISS against HSE06": {"on_each_member's_sign": {"agree": 2, "disagree": 0}, "on_each_pair's_order": {"agree": 1, "disagree": 0}, "mean_difference": 0.275, "mean_absolute_difference_as_percent_of_the_mean_size": 27.6, "mean_absolute_difference_in_changes_between_members_as_percent_of_their_mean_size": 4.8}}}, {"quantity": "the mean of the two charges' relaxation energies, in eV", "methods_and_checks": ["DFT, in supercells of 120 to 224 sites, with the screened hybrid HSE06, r²SCAN with 1/ε∞ of exact exchange (DD-r²SCAN), the middle-range hybrid HISS and plain r²SCAN. Each has its own band edges and its own curves, along the line between the two charges' minima. A small v is a vacancy. These missed their lab check: 20 in HSE06, mostly in GaN, were too large by 0.17 eV on average (53% of their mean), as an offset and not a factor, though changes within a host were good to 28%."], "members": [{"member": "(+2/+1)", "note": "Its own record has further notes.", "HSE06": 0.01, "DD-r²SCAN": 0.01, "HISS": 0.01, "r²SCAN": 0.0}, {"member": "(+1/0)", "note": "Its own record has further notes.", "HSE06": 0.0, "HISS": 0.0}], "agreement": {"margin": 0.03, "all methods": {"on_each_member's_sign": {"agree": 0, "disagree": 0, "too_close_to_tell": 2}, "on_each_pair's_order": {"agree": 0, "disagree": 0, "too_close_to_tell": 1}}, "HISS against HSE06": {"on_each_member's_sign": {"agree": 0, "disagree": 0, "too_close_to_tell": 2}, "on_each_pair's_order": {"agree": 0, "disagree": 0, "too_close_to_tell": 1}, "mean_difference": 0.0, "mean_absolute_difference_as_percent_of_the_mean_size": null, "mean_absolute_difference_in_changes_between_members_as_percent_of_their_mean_size": null}}}]}